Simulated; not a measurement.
{"formula": "Ta4N5", "space_group": "I4/m", "property": "phonon spectrum", "method": {"name": "harmonic phonons by finite displacements in r²SCAN", "program": "The DFT code for the forces and phonopy 4.13 for the interpolation, with our own scripts for the force constants and sums", "known_error": "In our tests on crystals that r²SCAN makes metals without moments, the entropy at 298 K was typically 2% from the measured one and at worst 13% too low (13 crystals), the highest optical frequency at Γ, without any longitudinal shift, typically 4% and at worst 14% (14), and the zone's boundary wasn't tested."}, "notes": ["The force constants are from frozen waves at 8 distinct wavevectors, on a superlattice that is at least 13 Å across.", "The electrons are smeared by 0.15 eV, which weakens any anomaly that comes from the Fermi surface.", "The sums over the modes are given whether or not the crystal survives to each temperature, and leave out anharmonicity, thermal expansion and the electrons' part.", "The k-points can move a metal's low modes far: in our tests a denser mesh raised one by half in one metal, and made a large imaginary one real in another.", "An instability that the Fermi surface causes between the calculated wavevectors could be missed, as could a weak one to a uniform strain.", "The Debye temperature is that of a Debye spectrum with the same mean frequency, and can lie far from the usual one, which rests on the sound waves.", "The dispersion's lines are in the reciprocal axes of the conventional cell, and run from Γ up to the wave that doubles the primitive cell. A point with * is interpolated, which is least sure for the lowest branches, and can make a real mode imaginary.", "Wavevectors q are in the reciprocal axes of the conventional cell. After ≡ comes the shortest equivalent one.", "The values leave out spin–orbit coupling."], "structure": {"cell": {"a": 6.862, "c": 4.267}, "sites": [["Ta", "8h", 0.1055, 0.2832, 0], ["N", "2a", 0, 0, 0], ["N", "8h", 0.1915, 0.5916, 0]], "relaxed_in": "r²SCAN", "starting_structure": "a calculated one from the Materials Project"}, "values": {"has_imaginary_modes": false, "highest_frequency_cm-1": 718, "optical_frequencies_at_gamma_cm-1": [107, 112, 112, 139, 139, 148, 165, 178, 218, 399, 431, 442, 442, 502, 559, 559, 568, 569, 569, 578, 584, 640, 692, 692], "frequencies_at_zone_boundary_cm-1": {"q = (1/2, 0, 1/2)": [79, 91, 95, 123, 136, 146, 148, 154, 171, 181, 188, 209, 352, 436, 442, 465, 482, 545, 559, 578, 611, 613, 645, 654, 662, 699, 718], "q = (1/2, 1/2, 0)": [91, 91, 109, 114, 120, 123, 143, 146, 152, 165, 171, 208, 384, 429, 442, 468, 480, 530, 532, 557, 582, 591, 593, 602, 650, 704, 716], "q = (0, 0, 1) ≡ (1, 0, 0)": [104, 104, 116, 116, 119, 130, 138, 145, 154, 154, 169, 193, 383, 442, 442, 447, 479, 498, 568, 568, 577, 577, 588, 603, 618, 693, 693]}, "dispersion_cm-1": {"(ζ, 0, 0)": {"ζ = 0": [0, 0, 0, 107, 112, 112, 139, 139, 148, 165, 178, 218, 399, 431, 442, 442, 502, 559, 559, 568, 569, 569, 578, 584, 640, 692, 692], "ζ = 1/2*": [68, 79, 104, 122, 124, 135, 142, 160, 161, 167, 171, 207, 388, 429, 443, 467, 477, 517, 566, 577, 581, 585, 596, 607, 635, 693, 709], "ζ = 1": [104, 104, 116, 116, 119, 130, 138, 145, 154, 154, 169, 193, 383, 442, 442, 447, 479, 498, 568, 568, 577, 577, 588, 603, 618, 693, 693]}, "(ζ, ζ, 0)": {"ζ = 0": [0, 0, 0, 107, 112, 112, 139, 139, 148, 165, 178, 218, 399, 431, 442, 442, 502, 559, 559, 568, 569, 569, 578, 584, 640, 692, 692], "ζ = 1/4*": [49, 68, 97, 107, 121, 132, 140, 145, 158, 164, 174, 212, 392, 425, 447, 460, 490, 536, 555, 564, 582, 591, 592, 594, 629, 697, 709], "ζ = 1/2": [91, 91, 109, 114, 120, 123, 143, 146, 152, 165, 171, 208, 384, 429, 442, 468, 480, 530, 532, 557, 582, 591, 593, 602, 650, 704, 716]}, "(0, 0, ζ)": {"ζ = 0": [0, 0, 0, 107, 112, 112, 139, 139, 148, 165, 178, 218, 399, 431, 442, 442, 502, 559, 559, 568, 569, 569, 578, 584, 640, 692, 692], "ζ = 1/2*": [91, 91, 101, 124, 124, 149, 149, 149, 150, 154, 180, 212, 364, 437, 437, 440, 497, 549, 549, 574, 597, 632, 633, 633, 659, 701, 701], "ζ = 1": [104, 104, 116, 116, 119, 130, 138, 145, 154, 154, 169, 193, 383, 442, 442, 447, 479, 498, 568, 568, 577, 577, 588, 603, 618, 693, 693]}}, "density_of_states": {"bin_width_cm-1": 40, "percent_of_modes": [0, 3, 12, 16, 9, 4, 0, 0, 1, 3, 4, 7, 4, 6, 11, 9, 3, 7]}, "mean_frequency_cm-1": 369, "mean_frequency_by_element_cm-1": {"Ta": 146, "N": 548}, "debye_temperature_of_the_mean_frequency_K": 708, "widest_gap_cm-1": 130, "branch_groups": [{"branches": 12, "range_cm-1": [0, 218], "kinetic_energy_percent": {"Ta": 97}}, {"branches": 1, "range_cm-1": [348, 399], "kinetic_energy_percent": {"N": 98}}, {"branches": 12, "range_cm-1": [421, 666], "kinetic_energy_percent": {"N": 98}}, {"branches": 2, "range_cm-1": [692, 718], "kinetic_energy_percent": {"N": 98}}], "zero_point_energy_meV_per_atom": 68.7, "vibrational_free_energy_meV_per_atom": {"50 K": 68, "100 K": 66, "200 K": 56, "298 K": 38, "600 K": -51, "1000 K": -224}, "vibrational_entropy_J_per_K_mol_atoms": {"50 K": 1.7, "100 K": 6.0, "200 K": 13.9, "298 K": 20.5, "600 K": 35.2, "1000 K": 47.3}, "isochoric_heat_capacity_J_per_K_mol_atoms": {"50 K": 4.0, "100 K": 8.6, "200 K": 14.6, "298 K": 18.6, "600 K": 22.9, "1000 K": 24.2}, "isochoric_specific_heat_at_298_K_J_per_g_K": 0.21, "mean_on_site_force_constant_N_per_m": {"Ta": 290, "N": 259}, "rms_displacement_along_one_axis_at_298_K_Å": {"Ta": 0.054, "N": 0.061}, "rms_displacement_along_one_axis_at_0_K_Å": {"Ta": 0.027, "N": 0.049}, "rms_displacement_by_axis_at_298_K_Å": {"Ta": {"c": 0.057, "perpendicular to c": 0.053}, "N": {"c": 0.06, "perpendicular to c": 0.061}}}, "ground_state": {"method": "r²SCAN", "program": "dft", "energy_above_hull_meV_per_atom": 52, "magnetic_order": "none"}, "notes_on_the_results": {"notes": ["The zone's boundary is listed only where a wave doubles the cell. The softest mode there has 97% of its kinetic energy on Ta, and moves the atoms mostly perpendicular to c. Ta moves furthest."]}, "run_times": {"this_property": ["r²SCAN single point (9 atoms, 864 k-points): 16 s on 4 vCPUs (AMD EPYC).", "r²SCAN single point, 73 runs: from 12 s (9 atoms, 864 k-points) to 3.7 min (54 atoms, 144 k-points) on 16 vCPUs, summing to 1.7 h.", "phonopy, phonon spectrum and thermal properties from given force constants (9 atoms): 2 s on 4 vCPUs (Intel Xeon).", "phonopy, phonon density of states from given force constants (9 atoms): 2 s on 4 vCPUs (Intel Xeon).", "phonopy, phonon dispersion from given force constants (9 atoms): 1 s on 4 vCPUs (Intel Xeon).", "Together these used 28 vCPU-hours."]}}